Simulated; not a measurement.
{"formula": "RuPt5", "space_group": "C2/m", "property": "magnetic ground state among collinear orders", "method": {"name": "r²SCAN", "program": "dft", "known_error": "On metals with no moment on V to Ni or in an f shell in our tests, it told rightly whether a magnet has a net moment or is an antiferromagnet in 4 of 7, gave moments to 7 of 18 that have no magnetic order, and made weak magnets' moments several times too large. Its competing phases and elements may have used any of our builds. Put on one zero, their energies agreed within 0.13 meV per atom in nine of ten, but about one magnetic run in fifty ended in another state."}, "notes": ["The moments are spins alone, and a site's is that within a sphere whose radius is about 0.4 of its atom's shortest bond.", "A label such as Pt2 counts that element's sites, in the structure's order.", "The values with spin–orbit coupling rest on a further run, with no atom moved and the spins started along c. All the others leave it out.", "The magnetic orders were compared without spin–orbit coupling, which is strong on Ru, and can change which is lowest.", "r²SCAN can give a metal moments that are too large, or that the real one lacks, and can choose the wrong order."], "caution": "Some of these results are doubtful; see the notes after them.", "values": {"magnetic_order": "antiferromagnetic", "kind_of_order_is_decided_in_this_method": true, "net_moment_μB_per_formula_unit": 0.0, "site_moments_μB": {"Ru": [1.16, -1.16], "Pt2": [0.07, -0.07], "Pt3": [0.08, -0.08]}, "with_spin_orbit": {"sizes_of_spin_moments_μB": {"Ru": 0.99}}, "without_it_on_the_same_k_points": {"sizes_of_spin_moments_μB": {"Ru": 1.17}}, "list_of_orders": [{"order": "spins opposed in half of the Ru–Ru pairs at 2.77 Å, all at 5.53 Å, half at 6.19 Å and 3/4 at 6.21 Å", "energy_meV_per_magnetic_atom": -12.7}, {"order": "spins opposed in none of the Ru–Ru pairs at 2.77 Å, half at 5.53 Å, all at 6.19 Å and half at 6.21 Å", "energy_meV_per_magnetic_atom": -11.9}, {"order": "the ground state's order (spins opposed in none of the Ru–Ru pairs at 2.77 Å, half at 5.53 Å, all at 6.19 Å and none at 6.21 Å)", "energy_meV_per_magnetic_atom": -7.7}, {"order": "spins opposed in none of the Ru–Ru pairs at 2.77 Å, none at 5.53 Å, none at 6.19 Å and all at 6.21 Å", "energy_meV_per_magnetic_atom": -6.2}, {"order": "spins opposed in all of the Ru–Ru pairs at 2.77 Å, half at 5.53 Å, none at 6.19 Å and half at 6.21 Å (0.8 μB on Ru)", "energy_meV_per_magnetic_atom": -3.9}, {"order": "parallel spins (0.8 μB on Ru)", "energy_meV_per_magnetic_atom": 0}]}, "structure": {"cell": {"a": 12.11, "b": 2.764, "c": 5.54, "beta": 103.08}, "sites": [["Ru", "2a", 0, 0, 0], ["Pt", "2c", 0, 0, 0.5], ["Pt", "4i", 0.3355, 0, 0.6719], ["Pt", "4i", 0.3368, 0, 0.1648]], "relaxed_in": "r²SCAN", "starting_structure": "a calculated one from the Alexandria database"}, "ground_state": {"method": "r²SCAN", "program": "dft", "energy_above_hull_meV_per_atom": 28}, "notes_on_the_results": {"notes": ["By their coarse meshes of k-points, the list's energies can be several meV off.", "Another structure of this formula, one from Alexandria in space group P4/mmm, lies 21 meV per atom below the crystal.", "Spins are parallel out to 2.76 Å, and opposed in half of the Ru–Ru pairs at 5.53 Å and in all at 6.19 Å. The spins form alternating (001) layers, 5.4 Å apart.", "This is the lowest state found from 11 collinear starts. The list's distances and energies, per Ru, are from rougher runs with fewer k-points, on the structure relaxed from parallel spins. With the two compared states relaxed and with the full k-points, this state lies 17.7 meV per Ru below parallel spins. The order that is lowest in the list ends 2.7 meV per Ru above this one. The list leaves out further states, from +2.4 up.", "By our own fit to the orders' energies, the couplings compete. So a non-collinear order, which this search leaves out, may be lower."]}}